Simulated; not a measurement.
{"material": "amorphous SiO₂/largely crystalline HfO₂ with an oxide layer of 50% Al and 50% Ti, at 3.6×10¹⁴ cations/cm²", "family": "thinner and thicker dipole layers between amorphous silica and largely crystalline hafnia", "design": {"dopant": "Al", "codopant": "Ti", "share": 50, "cations": 4}, "added_cations_1e14_per_cm2": {"Al": 1.81, "Ti": 1.81}, "method": "Learned potentials made this structure. NEP89 quenched the two films, and PET-MAD relaxed them, and then, with every mass set to 25 u, melted the middle of the stack at 5000 K, held it at 3200 K for 4.5 ps, cooled it to 1400 K in 9 ps and then to 100 K, and relaxed it. r²SCAN at 500 eV (PAW, Γ point, dipole correction) then relaxed it for up to 12 steps, towards 0.12 eV/Å. Atoms tagged 0 stayed where the potentials put them, and those tagged 2 moved as one body. The undoped stacks' and crystalline oxides' values were calculated beforehand in the DFT code, with the same PAW files. A threshold shift is the vacuum step of a blank, which is the same stack with a layer of HfO₂, less this stack's. The blank's layer has as many cations as this one. What HSE06 adds to the blank is taken from a blank with eight. No cell was tested for whether bonds still join the silica to the hafnia.", "check_against_measurements": "At this dose the method failed its check. With La, Al and Y, mean shifts from the blank were 0.165 V off, where predicting no shift gives 0.166, though the three came out in the measured order. From the stack with no layer, which wasn't the check's zero, they were 0.05 V off. The measured values were interpolated or scaled from other doses, and the other elements and quantities are unchecked at this one. Measured with Al alone, in other stacks: +40 mV for each 10¹⁴/cm² (Suarez-Segovia et al., IEEE Electron Device Letters), and +0.12 V for 0.56 nm of its oxide (Zheng et al., IEEE Transactions on Electron Devices, 2022). Measured with Ti alone, in other stacks: about +0.25 V for 1 nm of its oxide (Maeng et al., Applied Physics Letters 96, 082905, 2010).", "limits": "There is no silicon channel, gate metal or fixed charge, and the layer was put at the interface by hand. The potentials have no explicit long-range electrostatics. PET-MAD's energies favour large dipoles more than r²SCAN's do, so it probably exaggerates differences between layers. The slab's free faces can set its gap. The melt's height is fixed by an assumed volume for each oxide, which the added thickness mostly repeats.", "note": "This is one small glass. Its step scatters from glass to glass by 0.6 to 1.2 V, depending on the layer, so only the mean of many is a prediction. A state's shares are as the DFT code divides it among the atoms, and another division would give other shares.", "zero_of_the_shifts": "The blank only adds HfO₂ to HfO₂, which should shift nothing, yet its vacuum step lies 0.21 ± 0.05 V from that of the stack with no layer, for an unknown cause. So the zero of these shifts is unsure by about that much, and those from the blank were mostly more negative than the measured ones.", "threshold_shift_of_all_cells_V": {"mean": 0.027, "standard_error": 0.071, "cells": 127, "mean_from_the_stack_with_no_layer": 0.244}, "r2SCAN": {"vacuum_step_hafnia_less_silica_eV": -1.0, "slab_gap_eV": 3.127, "highest_filled_state_shares": {"O": 0.93, "Si": 0.07, "Hf": 0.0, "Al": 0.0, "Ti": 0.0}, "lowest_empty_state_shares": {"O": 0.17, "Si": 0.0, "Hf": 0.02, "Al": 0.0, "Ti": 0.81}, "threshold_shift_V": -0.403, "largest_force_left_eV_per_angstrom": 0.061, "dopants": {"Al": {"effective_coordination_number": 4.33, "oxygen_bond_angstrom": 1.83, "share_of_its_oxygens_on_Si": 0.22, "share_of_its_oxygens_on_Hf": 0.89}, "Ti": {"effective_coordination_number": 4.09, "oxygen_bond_angstrom": 1.869, "share_of_its_oxygens_on_Si": 0.33, "share_of_its_oxygens_on_Hf": 0.78}}, "Si_O_Si_bridges": 42, "oxygens_on_one_Si": 11, "O_O_bonds": 0}, "structure_from_the_learned_potentials": {"cell_angstrom": [10.5, 10.5, 27.0], "elements": "O O O Si O Si Si Si Si O O O Si O O Si O O Si O Si O O Si O Si O Si O Si O O O O O Si O O Si O Si O O O O O O Si O O O O O O O Si O Si Si Si Si O Si O O O O O Si O O O O Hf O Hf Hf O O O O O O O O O Hf Hf O O O Hf O Hf O O O O Hf O Hf O O O Hf O Hf Hf O O O O Hf Hf Hf O Hf Hf O Hf O O O Hf Hf Hf O O O Hf O Hf O O O O O O O O Hf O O O O O Al O O Ti O O Al Ti O", "tags": "10100111100101111100001100001000111111010101001000010001111010110101010022122122122221112121112222212211211121221221111211112212122111212111122211111111111", "positions_angstrom": [[2.865, 5.322, 10.009], [8.64, 5.703, 7.306], [2.386, 9.875, 8.901], [5.654, 4.928, 6.496], [6.681, 10.021, 8.605], [6.016, 0.964, 8.983], [1.747, 0.863, 12.801], [3.083, 6.773, 10.704], [1.629, 4.828, 9.04], [6.353, 4.644, 7.942], [8.553, 8.902, 7.187], [0.657, 3.998, 10.03], [1.719, 0.686, 8.287], [1.05, 2.227, 12.056], [9.235, 5.769, 12.148], [8.386, 0.971, 13.493], [5.03, 0.542, 10.27], [0.849, 10.081, 13.06], [2.967, 1.622, 5.718], [2.766, 3.223, 5.406], [8.082, 9.222, 8.685], [2.188, 3.916, 7.775], [8.833, 8.85, 9.942], [0.546, 2.463, 10.51], [8.873, 7.211, 5.158], [7.969, 4.474, 8.152], [9.904, 9.843, 5.146], [2.728, 4.519, 6.36], [8.007, 3.443, 11.78], [0.227, 0.651, 5.687], [0.451, 7.987, 6.528], [4.494, 1.259, 5.224], [6.682, 5.626, 11.836], [7.784, 0.954, 11.984], [8.287, 4.822, 9.695], [2.758, 8.363, 9.111], [1.482, 1.62, 9.539], [5.563, 6.957, 13.756], [8.563, 2.838, 5.765], [5.112, 1.361, 12.918], [8.208, 5.837, 5.735], [7.045, 2.023, 9.657], [2.876, 1.287, 7.312], [6.526, 3.141, 16.247], [8.455, 3.114, 7.378], [5.592, 3.574, 5.63], [2.069, 1.544, 14.247], [9.53, 8.482, 5.974], [0.432, 0.506, 7.303], [6.58, 5.996, 5.688], [1.726, 0.815, 5.025], [1.788, 7.692, 10.266], [4.114, 5.325, 6.622], [0.811, 6.047, 8.314], [7.326, 1.817, 5.349], [6.324, 5.546, 13.43], [4.686, 9.223, 12.524], [4.541, 0.267, 11.856], [4.275, 7.808, 13.248], [1.43, 6.865, 7.062], [8.071, 2.097, 10.909], [1.761, 5.754, 5.911], [8.11, 5.007, 11.317], [9.55, 1.935, 10.284], [8.563, 4.352, 5.079], [3.424, 6.78, 12.27], [5.712, 1.647, 7.463], [4.121, 7.78, 9.858], [5.797, 2.002, 5.892], [7.677, 5.409, 14.381], [2.737, 7.598, 7.692], [9.898, 2.016, 5.383], [8.192, 3.042, 20.161], [9.666, 10.041, 21.546], [4.511, 5.045, 17.778], [9.667, 3.041, 21.546], [1.828, 8.291, 20.443], [9.59, 8.142, 17.834], [0.461, 4.789, 21.913], [2.941, 6.541, 20.158], [4.205, 2.426, 15.556], [5.662, 6.543, 19.964], [8.52, 1.292, 21.974], [3.269, 4.791, 21.972], [8.19, 6.544, 20.162], [6.686, 10.007, 16.372], [5.277, 3.257, 17.876], [10.312, 9.169, 14.496], [0.461, 8.292, 21.916], [9.065, 3.043, 16.358], [5.661, 10.041, 19.965], [5.356, 10.086, 17.851], [1.413, 4.742, 18.373], [0.433, 6.481, 17.895], [0.415, 3.04, 19.958], [5.71, 1.291, 21.921], [2.944, 3.041, 20.158], [8.521, 8.293, 21.975], [4.415, 3.04, 21.548], [6.763, 1.269, 18.276], [7.079, 1.292, 20.45], [3.268, 1.292, 21.971], [10.393, 5.086, 14.702], [3.844, 10.075, 16.342], [7.08, 4.792, 20.448], [8.708, 9.924, 13.723], [2.843, 8.336, 16.534], [0.126, 10.059, 17.838], [0.412, 10.04, 19.959], [6.976, 4.52, 18.35], [0.413, 6.542, 19.959], [8.522, 4.794, 21.973], [7.898, 8.355, 16.686], [7.077, 8.293, 20.451], [1.83, 4.79, 20.443], [4.206, 1.472, 17.928], [0.658, 3.211, 14.308], [2.745, 1.291, 16.399], [9.516, 5.12, 17.583], [4.412, 10.041, 21.549], [1.644, 8.336, 18.274], [7.253, 1.486, 14.57], [1.256, 2.878, 16.209], [7.82, 4.753, 16.508], [1.829, 1.292, 20.442], [9.666, 6.542, 21.546], [5.497, 4.188, 13.753], [5.71, 4.79, 21.918], [1.56, 1.165, 18.157], [4.413, 6.54, 21.548], [5.665, 3.04, 19.964], [7.969, 1.313, 16.652], [0.418, 7.341, 13.602], [6.808, 8.485, 18.421], [3.268, 8.291, 21.97], [6.812, 6.576, 16.765], [0.461, 1.292, 21.914], [9.521, 1.3, 18.084], [1.584, 6.672, 16.19], [9.228, 10.113, 16.255], [0.072, 3.147, 17.818], [2.94, 10.042, 20.159], [8.189, 10.042, 20.162], [5.709, 8.291, 21.923], [1.266, 9.783, 16.065], [2.118, 4.584, 13.772], [5.467, 6.539, 18.051], [2.944, 0.488, 11.802], [4.434, 7.99, 17.685], [5.538, 2.476, 14.363], [3.212, 7.79, 14.523], [8.96, 7.591, 15.081], [9.31, 6.249, 13.86], [1.628, 6.179, 14.346], [9.65, 1.947, 13.825]]}, "structure_after_r2SCAN": {"cell_angstrom": [10.5, 10.5, 27.0], "elements": "O O O Si O Si Si Si Si O O O Si O O Si O O Si O Si O O Si O Si O Si O Si O O O O O Si O O Si O Si O O O O O O Si O O O O O O O Si O Si Si Si Si O Si O O O O O Si O O O O Hf O Hf Hf O O O O O O O O O Hf Hf O O O Hf O Hf O O O O Hf O Hf O O O Hf O Hf Hf O O O O Hf Hf Hf O Hf Hf O Hf O O O Hf Hf Hf O O O Hf O Hf O O O O O O O O Hf O O O O O Al O O Ti O O Al Ti O", "tags": "10100111100101111100001100001000111111010101001000010001111010110101010022122122122221112121112222212211211121221221111211112212122111212111122211111111111", "positions_angstrom": [[2.975, 5.312, 9.901], [8.64, 5.703, 7.306], [2.368, 9.875, 8.912], [5.654, 4.928, 6.496], [6.681, 10.021, 8.605], [6.022, 0.972, 8.952], [1.745, 0.794, 12.662], [3.256, 6.743, 10.597], [1.666, 4.848, 9.027], [6.353, 4.644, 7.942], [8.553, 8.902, 7.187], [0.716, 4.049, 10.058], [1.719, 0.686, 8.287], [1.055, 2.199, 11.989], [9.263, 5.753, 12.008], [8.357, 0.86, 13.315], [5.02, 0.566, 10.202], [0.813, 10.028, 12.844], [2.967, 1.622, 5.718], [2.766, 3.223, 5.406], [8.082, 9.222, 8.685], [2.188, 3.916, 7.775], [8.851, 8.866, 9.936], [0.547, 2.504, 10.459], [8.873, 7.211, 5.158], [7.969, 4.474, 8.152], [9.904, 9.843, 5.146], [2.728, 4.519, 6.36], [7.951, 3.435, 11.755], [0.227, 0.651, 5.687], [0.451, 7.987, 6.528], [4.494, 1.259, 5.224], [6.676, 5.65, 11.72], [7.767, 0.906, 11.807], [8.326, 4.776, 9.669], [2.796, 8.376, 9.098], [1.482, 1.653, 9.505], [5.68, 7.014, 13.703], [8.563, 2.838, 5.765], [5.066, 1.394, 12.814], [8.208, 5.837, 5.735], [7.035, 2.068, 9.584], [2.876, 1.287, 7.312], [6.531, 3.087, 15.986], [8.455, 3.114, 7.378], [5.592, 3.574, 5.63], [2.085, 1.442, 14.111], [9.53, 8.482, 5.974], [0.432, 0.506, 7.303], [6.58, 5.996, 5.688], [1.726, 0.815, 5.025], [1.919, 7.659, 10.292], [4.114, 5.325, 6.622], [0.811, 6.047, 8.314], [7.326, 1.817, 5.349], [6.331, 5.563, 13.315], [4.735, 9.229, 12.432], [4.548, 0.266, 11.769], [4.371, 7.797, 13.134], [1.43, 6.865, 7.062], [8.058, 2.124, 10.827], [1.761, 5.754, 5.911], [8.098, 4.989, 11.259], [9.545, 2.025, 10.213], [8.563, 4.352, 5.079], [3.699, 6.684, 12.124], [5.712, 1.647, 7.463], [4.216, 7.806, 9.738], [5.797, 2.002, 5.892], [7.707, 5.345, 14.198], [2.737, 7.598, 7.692], [9.898, 2.016, 5.383], [8.135, 2.973, 19.894], [9.609, 9.972, 21.278], [4.473, 4.965, 17.502], [9.611, 2.972, 21.278], [1.772, 8.222, 20.175], [9.552, 8.082, 17.589], [0.405, 4.72, 21.646], [2.885, 6.472, 19.891], [4.201, 2.468, 15.455], [5.606, 6.474, 19.697], [8.464, 1.223, 21.707], [3.212, 4.722, 21.705], [8.133, 6.475, 19.895], [6.646, 9.942, 16.107], [5.23, 3.175, 17.595], [10.299, 9.102, 14.276], [0.404, 8.222, 21.649], [9.053, 2.993, 16.106], [5.604, 9.972, 19.697], [5.326, 10.018, 17.593], [1.366, 4.683, 18.11], [0.397, 6.429, 17.643], [0.358, 2.971, 19.69], [5.653, 1.222, 21.654], [2.887, 2.972, 19.89], [8.464, 8.224, 21.707], [4.358, 2.971, 21.281], [6.722, 1.219, 18.004], [7.022, 1.223, 20.182], [3.211, 1.223, 21.704], [10.408, 5.004, 14.52], [3.805, 10.022, 16.108], [7.023, 4.723, 20.181], [8.654, 9.804, 13.512], [2.815, 8.28, 16.301], [0.086, 9.99, 17.588], [0.356, 9.971, 19.692], [6.922, 4.448, 18.09], [0.356, 6.472, 19.692], [8.465, 4.725, 21.706], [7.856, 8.302, 16.438], [7.02, 8.223, 20.184], [1.774, 4.72, 20.175], [4.167, 1.385, 17.739], [0.634, 3.124, 14.131], [2.736, 1.247, 16.217], [9.48, 5.07, 17.35], [4.356, 9.972, 21.282], [1.607, 8.267, 18.023], [7.222, 1.418, 14.361], [1.249, 2.82, 16.012], [7.799, 4.702, 16.287], [1.773, 1.222, 20.174], [9.609, 6.472, 21.278], [5.448, 4.24, 13.633], [5.653, 4.721, 21.651], [1.529, 1.067, 17.918], [4.356, 6.471, 21.281], [5.608, 2.971, 19.696], [7.956, 1.252, 16.408], [0.465, 7.27, 13.429], [6.779, 8.438, 18.156], [3.211, 8.222, 21.703], [6.772, 6.512, 16.527], [0.404, 1.223, 21.646], [9.491, 1.242, 17.831], [1.612, 6.58, 15.98], [9.191, 10.048, 16.012], [0.026, 3.108, 17.576], [2.884, 9.972, 19.891], [8.133, 9.973, 19.894], [5.652, 8.222, 21.656], [1.217, 9.672, 15.82], [2.1, 4.48, 13.56], [5.416, 6.453, 17.787], [2.948, 0.426, 11.68], [4.408, 7.921, 17.435], [5.529, 2.514, 14.234], [3.23, 7.736, 14.32], [8.983, 7.505, 14.891], [9.349, 6.194, 13.703], [1.647, 6.081, 14.158], [9.641, 1.802, 13.668]]}, "run_times": ["melt and quench of 2 cells with the learned potential PET-MAD, 64 runs (155 atoms): 1,878 to 4,129 s each on 4 vCPUs (AMD EPYC, Intel Xeon).", "r²SCAN relaxation, 128 runs (155 atoms): 105 to 705 s each on 16 vCPUs (AMD EPYC, Intel Xeon).", "HSE06 single point, 4 runs (155 atoms): 358 to 824 s each on 16 vCPUs (AMD EPYC, Intel Xeon)."]}